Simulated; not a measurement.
{"series": "infrared bands: recombinative desorption, as the site's atoms change (reaction: H* + H* → H₂(g); crystal: Si; face: (001)-2×1; cover of the other sites: none; site: the two atoms of one dimer)", "what_changes": "the site's atoms", "about": "These values are gathered from the members' own records, and the series may have further members that aren't given here. A pair of members is compared in the methods that have both. The methods disagree on it if two put it in opposite orders, each by more than any stated margin, and it's otherwise too close to tell if one is within that margin. Signs are counted likewise. A percentage is null where the mean size is within the margin. Agreement between methods doesn't show that they're right.", "quantities": [{"quantity": "the harmonic wavenumber of the mean A–H stretch of AH, before the step, in cm⁻¹", "methods_and_checks": ["Plane-wave PAW DFT on slabs in VASP 6.6.1, with each method's force constants at its own minimum, for the atoms around the named group alone. In the quantity's name, M stands for an added group's central atom, A for one of the face's own atoms other than C, N, O or a chalcogen, and Hal for a halogen. A mean is over r²SCAN+rVV10's modes of that motion, by our code's assignment, whatever their phase or intensity, so neither it nor a highest mode need be where a member's band peaks. The other methods' modes are matched to those. Anharmonicity, which these values lack, lowers a stretch of H by about 4%, or more if it's hydrogen-bonded. Against 31 measured bands of groups on semiconductors, r²SCAN+rVV10's wavenumbers (with anharmonicity for stretches of H, and otherwise harmonic) are a median 0.6% off, or 12 cm⁻¹, with 12 too high. 30 are within 6%, and the worst is 7% off. Of 23 differences of 20 cm⁻¹ or more between like bands, 23 have the right sign, and their median error is 30%. That passed our marks, which were a median of 2.5%, nine in ten within 6%, four signs in five, and differences to 50%."], "members": [{"member": "at the two atoms of one dimer (Ge–H and Ge–H)", "note": "Here it's the mean Ge–H stretch of GeH on Ge and two Si.", "r²SCAN+rVV10": 2078.0, "rev-vdW-DF2": 1985.0, "PBEsol": 2014.0}, {"member": "at the two atoms of one dimer (Si–H and Ge–H)", "note": "Here it mixes the Ge–H stretch of GeH on three Si (50%) and the Si–H stretch of SiH on Ge and two Si (50%).", "r²SCAN+rVV10": 2123.0, "rev-vdW-DF2": 2037.0, "PBEsol": 2057.0}, {"member": "at the two atoms of one dimer (Si–H and Si–H)", "note": "Here it's the mean Si–H stretch of SiH on three Si.", "r²SCAN+rVV10": 2165.0, "rev-vdW-DF2": 2086.0, "PBEsol": 2097.0}], "agreement": {"margin": 10.0, "all methods": {"on_each_member's_sign": {"agree": 3, "disagree": 0}, "on_each_pair's_order": {"agree": 3, "disagree": 0}}, "rev-vdW-DF2 against r²SCAN+rVV10": {"on_each_member's_sign": {"agree": 3, "disagree": 0}, "on_each_pair's_order": {"agree": 3, "disagree": 0}, "mean_difference": -86.0, "mean_absolute_difference_as_percent_of_the_mean_size": 4.1, "mean_absolute_difference_in_changes_between_members_as_percent_of_their_mean_size": 16.1}, "PBEsol against r²SCAN+rVV10": {"on_each_member's_sign": {"agree": 3, "disagree": 0}, "on_each_pair's_order": {"agree": 3, "disagree": 0}, "mean_difference": -66.0, "mean_absolute_difference_as_percent_of_the_mean_size": 3.1, "mean_absolute_difference_in_changes_between_members_as_percent_of_their_mean_size": 4.6}}}]}